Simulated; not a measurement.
{"formula": "Sc2RhPdGa4", "space_group": "Amm2", "property": "plasma frequency and Fermi velocity", "method": {"name": "r²SCAN", "program": "The DFT code and BoltzTraP2 26.3.1", "known_error": "In our tests on 28 metals, its plasma frequencies missed the measured ones by 13% in the median and were mostly too high, most of all in the magnets Fe and FeSn, at 1.7 and 2.6 times the measured."}, "notes": ["BoltzTraP2 interpolated the bands from 684 irreducible k-points. The sums over the Fermi surface are at 300 K, without spin–orbit coupling. The plasma frequency is Drude's, unscreened. All electrons are taken to have one mean free path λ, which isn't calculated. Correlations that make electrons heavier are left out."], "values": {"plasma_frequency_eV": 4.5, "rms_fermi_velocity_1e5_m_per_s": 5.03, "resistivity_times_mean_free_path_1e-16_ohm_m2": 13.0, "lowest_plasma_frequency_eV": 3.93, "highest_plasma_frequency_eV": 5.04, "resistivity_times_mean_free_path_along_best_axis_1e-16_ohm_m2": 10.3, "resistivity_times_mean_free_path_along_worst_axis_1e-16_ohm_m2": 17.3}, "structure": {"cell": {"a": 6.465, "b": 4.231, "c": 9.737}, "sites": [["Sc", "2a", 0, 0, 0], ["Sc", "2b", 0.5, 0, 0.1651], ["Rh", "2a", 0, 0, 0.2826], ["Pd", "2b", 0.5, 0, 0.8793], ["Ga", "4c", 0.1988, 0, 0.7105], ["Ga", "4c", 0.2988, 0, 0.4506]], "relaxed_in": "r²SCAN", "starting_structure": "a calculated one from the Open Quantum Materials Database"}, "ground_state": {"method": "r²SCAN", "program": "dft", "energy_above_hull_meV_per_atom": 12, "magnetic_order": "none"}, "notes_on_the_results": {"notes": ["The plasma frequency is 5.04 eV along b, 4.45 along c and 3.93 along a, with a root mean square of 4.50. On their own k-mesh, these sums have 0.51 states per eV and atom at the Fermi level.", "The resistivity times λ is 10.3 × 10⁻¹⁶ Ω m² along b, 13.2 along c and 17.3 along a, with a harmonic mean of 13.0."]}, "run_times": {"this_property": ["r²SCAN single point with band energies (8 atoms, 320 k-points, bands at 108 k-points): 26 s on 4 vCPUs (AMD EPYC).", "r²SCAN single point with band energies, 4 runs (8 atoms, 320 k-points): from 16 s (bands at 264 k-points) to 20 s (bands at 684 k-points) on 16 vCPUs (AMD EPYC), summing to 73 s.", "BoltzTraP2, band interpolation and Boltzmann transport, 3 runs (8 atoms, 6 bands): from 5 s (108 irreducible k-points) to 7 s (684 irreducible k-points) on 4 vCPUs (Intel Xeon), summing to 17 s.", "Together these used 22 vCPU-minutes."]}}